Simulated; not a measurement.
{"formula": "Ca(NH2SO3)2·4H2O", "space_group": "C2/c", "property": "spin–orbit splittings at the band edges", "method": {"name": "r²SCAN with spin–orbit coupling", "program": "dft", "known_error": "In our tests on 11 semiconductors with no atom heavier than tellurium, r²SCAN's split-off energies were typically 5% under the measured ones (in Carrier and Wei, arXiv:cond-mat/0403409), while its gaps are usually too narrow, and its spin splittings have had only one test against measurement (Sakano et al., arXiv:1205.3005)."}, "notes": ["The bands, and so the gap, were made self-consistent with spin–orbit coupling, with no atom moved.", "The crystal has an inversion, which with time reversal keeps every level twofold, so no band's spins are split.", "Coordinates of k are in the reciprocal axes of the conventional cell.", "The remaining notes are on the crystal's structure and ground state.", "The gap in r²SCAN+rVV10 is typically 20 to 30% too narrow, by our tests."], "structure": {"cell": {"a": 11.687, "b": 7.492, "c": 11.261, "beta": 99.22}, "sites": [["Ca", "4e", 0, 0.0654, 0.25], ["N", "8f", 0.138, 0.3963, 0.7908], ["H", "8f", 0.0491, 0.3136, 0.4635], ["H", "8f", 0.0718, 0.3733, 0.101], ["H", "8f", 0.0853, 0.1214, 0.9932], ["H", "8f", 0.1408, 0.3094, 0.861], ["H", "8f", 0.1691, 0.4783, 0.3106], ["H", "8f", 0.1909, 0.0169, 0.9542], ["S", "8f", 0.1866, 0.3033, 0.6798], ["O", "8f", 0.02, 0.2702, 0.0889], ["O", "8f", 0.1179, 0.0754, 0.9245], ["O", "8f", 0.1252, 0.1334, 0.6602], ["O", "8f", 0.1582, 0.4275, 0.5773], ["O", "8f", 0.1874, 0.226, 0.2945]], "relaxed_in": "r²SCAN+rVV10", "starting_structure": "a calculated one from the Materials Project"}, "values": {"r²SCAN_gap_without_the_coupling_eV": 5.61, "r²SCAN_gap_with_the_coupling_eV": 5.61, "valence_top_at": "zone-boundary point k = (1, 0, 0)", "conduction_bottom_at": "Γ", "valence_spin_splitting_meV": 0, "valence_spin_splitting_coefficient_α_eV_Å": 0, "conduction_spin_splitting_meV": 0, "conduction_spin_splitting_coefficient_α_eV_Å": 0}, "ground_state": {"method": "r²SCAN+rVV10", "program": "dft", "energy_above_hull_meV_per_atom": 65, "magnetic_order": "none"}, "notes_on_the_results": {"notes": ["Without the coupling, neither edge is a threefold level that lies clear of the other bands, so no split-off energy is given."]}, "run_times": {"this_property": ["r²SCAN single point (54 atoms, 18 k-points): 17 s on 4 vCPUs (AMD EPYC).", "r²SCAN single point (54 atoms, 96 k-points): 16 s on 16 vCPUs (AMD EPYC).", "r²SCAN single point with band energies, 2 runs (54 atoms, 18 k-points): 9 s (bands at 10 k-points) and 21 s (bands at 54 k-points) on 16 vCPUs (AMD EPYC).", "r²SCAN+SOC single point with band energies (54 atoms, 18 k-points, with a search for the band edges over many further k-points): 41 s on 16 vCPUs (AMD EPYC).", "Together these used 24 vCPU-minutes."]}}